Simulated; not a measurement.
{"fragment": "SiC", "formula": "SiC", "face": "TaSi₂(10-12)", "about": "Part of a survey of atoms and small clusters of C, B, Si and P, some with N or O, which a precursor or co-reactant might leave in the thermal atomic layer deposition of TaSi2 on itself. The slab was cut from the crystal at rev-vdW-DF2's lattice (a = 4.800, c = 6.586 Å), and is 7.6 Å thick, with its lowest 52% of atoms held and Si outermost. In rev-vdW-DF2 it had the lowest surface energy of 24 endings of 6 low-index faces that aren't polar, each in its smallest cell, at chemical potentials midway between those of the film's equilibria with its two neighbouring solids. In rev-vdW-DF2's tests of this slab with Cl, CO and an adatom, a finer k-mesh than the energies' moved an energy of adsorption by up to 0.009 eV (0.6%), a wider cell (where the site was the same) by 0.01 eV (0.7%), and more held layers by 0.06 eV (3.8%), where the percentages are of those energies' mean size.", "method": "Plane-wave PAW DFT. rev-vdW-DF2 made the structures and vibrations, from starts that learned potentials proposed, and r²SCAN+rVV10, optB88-vdW and RPBE are single points on those structures. optB88-vdW is close kin to rev-vdW-DF2, so their agreement shows little, and RPBE has no dispersion, so it binds large fragments too weakly. A star marks what is adsorbed. Each fragment is alone in its cell on a clean face, where a film that grows is crowded and rough. Energies are electronic, with no zero-point energy unless they say so. The slab is Ta27Si60, with its lowest 45 atoms held, in a cell of 1.53 nm² by 22.5 Å, with a dipole correction. Its k-mesh is 2×2 shifted for structures and 3×3 shifted for energies, which are extrapolated from a Gaussian smearing of 0.2 eV. Each energy had a search for lower electronic states. rev-vdW-DF2's also tested for a magnet, and the other methods have spin only where it found one. Free molecules and solids were relaxed in rev-vdW-DF2 too, in cells and meshes of their own, and each method has one cutoff for them and the slab. Atoms count as bonded within 1.22 times the sum of their covalent radii plus 0.1 Å, and hollows of different stacking aren't told apart. Wavenumbers are with the slab held still, so by the reduced mass the stretch of a bond to one of its atoms is too low, by up to about half where that atom is much the lighter.", "search": "The learned potential PET-MAD relaxed 40 starts, which were made by docking it at random sites. It then tried 16 changes to the lowest. Another learned potential relaxed 48 more starts. DFT relaxed 3 of the proposed structures.", "known_errors": ["Against 9 binding energies of H, O and small molecules on Ru, Rh and Ir, derived from measurements, the mean absolute error was 0.33 eV (29% of the mean size) in rev-vdW-DF2, 0.49 (43%) in r²SCAN+rVV10, 0.33 (29%) in optB88-vdW and 0.29 (25%) in RPBE. In rev-vdW-DF2, all of them were too strong. RPBE's error is mostly that of NH₃ and two alkanes, which it binds too weakly or not at all. In rev-vdW-DF2, 7 differences between them of over 0.2 eV (0.61 on average) were 25% off, and 100% had the right sign. So rev-vdW-DF2 missed our pass mark (0.2 eV and 25%, with differences under 50% off and 85% right in sign). Trends between faces are barely tested. No measured case had a halogen, a precursor or a large ligand, or was on Mo or a compound.", "No measured case had B, Si, P, a bare cluster or a C–C scission, and the error in an energy of formation grows with each atom.", "A random 75 early fragments were searched again, about three times as hard and from another seed. In rev-vdW-DF2 that found a state over 0.1 eV lower (3% of a mean formation energy) in 6 of them, by at most 0.8 eV. The larger ones among them had had about 50 to 65 starts on PET-MAD, where later ones have 112."], "formation_energy_eV": {"reaction": "CH4(g) + SiH4(g) → SiC* + 4 H2(g)", "rev-vdW-DF2": 0.57, "r²SCAN+rVV10": 0.76, "optB88-vdW": 0.67, "RPBE": 1.19, "range": "0.62 eV, 78% of their mean size (0.19 eV without RPBE)", "signs": "agree"}, "in_rev-vdW-DF2": {"bonded": "C to 2 Si and 1 Ta; Si to 1 Si and 2 Ta", "bonds_to_the_slab_Å": {"C1–Si(s)": [1.87, 1.89], "C1–Ta(s)": [2.28], "Si2–Si(s)": [2.42], "Si2–Ta(s)": [2.63, 2.69]}, "own_bonds_Å": {"C1–Si2": 1.88}, "bader_charge_e": -1.8, "bader_charges_e": {"C1": -2.35, "Si2": 0.55}, "work_function_eV": {"clean": 4.94, "with_it": 4.89}, "d_band_centre_of_the_bonded_atoms_when_clean_eV": 0.59, "largest_move_of_a_slab_atom_Å": 0.4, "wavenumbers_cm-1": "193 252 302 445 627 752", "poses_and_their_eV_above_it_on_the_structures_mesh": [["C to 2 Si and 1 Ta; Si to 1 Si and 2 Ta", 0.0], ["C to 1 Si and 2 Ta; Si to 2 Si and 2 Ta", 0.06], ["C to 1 Si and 2 Ta; Si to 2 Si and 1 Ta", 0.24]], "structure_Å": "C1 0.00 0.00 0.28; Si2 1.17 -1.42 0.63; Ta(s) -0.22 -1.17 -1.66; Si(s) 0.71 1.47 -0.62; Si(s) -1.89 0.10 0.15; Ta(s) 2.83 -2.31 -1.19; Si(s) 0.26 -3.47 -0.27"}, "run_times": ["a search for a fragment's poses with the learned potential PET-MAD (89 atoms): 316 s on 16 vCPUs (Intel Xeon).", "relaxations with a learned potential, and not DFT (89 atoms): 5 s on one shared H100.", "rev-vdW-DF2 relaxation of a slab, 4 runs (87 to 89 atoms): 36 to 186 s each on 16 vCPUs (AMD EPYC, Intel Xeon).", "rev-vdW-DF2 single point on a slab, with a search for lower electronic states, 4 runs (87 to 89 atoms): 24 to 382 s each on 16 vCPUs (AMD EPYC, Intel Xeon).", "r²SCAN+rVV10 single point on a slab, with a search for lower electronic states, 2 runs (87 to 89 atoms): 109 to 167 s each on 16 vCPUs (AMD EPYC).", "optB88-vdW single point on a slab, with a search for lower electronic states, 2 runs (87 to 89 atoms): 45 to 252 s each on 16 vCPUs (AMD EPYC, Intel Xeon).", "RPBE single point on a slab, with a search for lower electronic states, 2 runs (87 to 89 atoms): 39 to 117 s each on 16 vCPUs (AMD EPYC, Intel Xeon).", "rev-vdW-DF2 force constants of an adsorbate by finite differences in the DFT code (89 atoms): 388 s on 16 vCPUs (Intel Xeon)."]}